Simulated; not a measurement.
{"formula": "Hf2NiAs", "space_group": "P2_1/m", "property": "optical response and colour of a metal", "method": {"name": "r²SCAN", "program": "dft", "known_error": "In our tests on 21 metals, its reflectance near 633 nm missed the measured one by 4 percentage points in the median, but by 19 to 28 in copper, TiN and AuAl₂, and in an earlier test by 38 in VN."}, "notes": ["The spectrum is that of independent particles, without local fields or spin–orbit coupling. The free electrons' damping isn't calculated, but taken as 0.1 eV. The transitions between bands are smeared by 0.1 eV, and their lifetimes, which would smooth peaks and dips, are left out.", "A reflectance is a flat surface's at normal incidence, and the colour is that of its mirror reflection in daylight. They and ε are means over polarisations. The film is free-standing and has that mean ε, and the sunlight is AM1.5G. The sphere is far smaller than the wavelength, and a value for a range is a mean over photon energy.", "The lowest plasmon is taken as the first energy at which ε₁ rises through zero with an ε₂ under 2, or under 5 if that zero is sharp. The strongest peak of energy loss can lie far higher. Over 8 eV ε₁ often grazes zero, so the plasmon can be many eV wide, and another zero could have counted. Its energy hasn't been tested against measurement."], "structure": {"cell": {"a": 5.253, "b": 3.65, "c": 7.534, "beta": 109.27}, "sites": [["Hf", "2e", 0.2044, 0.25, 0.42], ["Hf", "2e", 0.7301, 0.25, 0.934], ["Ni", "2e", 0.1362, 0.25, 0.7959], ["As", "2e", 0.6339, 0.25, 0.2915]], "relaxed_in": "r²SCAN", "starting_structure": "a calculated one, made by putting other elements into a structure from the Materials Project or the Crystallography Open Database and relaxing it with the learned potential PET-OMat"}, "values": {"unscreened_plasma_energy_of_free_electrons_eV": 3.14, "least_unscreened_plasma_energy_over_polarisations_eV": 2.05, "polarisation_of_plasmon_and_onset": "in the direction in which the crystal conducts best", "lowest_plasmon_eV": 18.8, "interband_onset_eV": null, "reflectance_percent": {"450 nm": 39, "550 nm": 42, "633 nm": 45, "650 nm": 45}, "permittivity_at_633_nm": {"ε1": 3.7, "ε2": 15}, "interband_ε2": {"0.5 eV": 54, "0.75 eV": 50, "1 eV": 32, "1.25 eV": 20, "1.5 eV": 15, "2 eV": 15, "3 eV": 13, "5 eV": 12}, "colour_CIELAB": {"L*": 71, "a*": 3, "b*": 3, "C*": 4}, "sunlight_absorbed_by_an_opaque_piece_percent": 49, "daylight_through_a_10_nm_film_percent": 34, "width_of_hyperbolic_range_eV": 0.0, "absorption_of_a_small_sphere_in_water_um2_per_um3": {"400 to 700 nm": 14, "700 to 1350 nm": 7.1}, "mean_interband_ε2_from_800_to_2500_nm": 33}, "ground_state": {"method": "r²SCAN", "program": "dft", "energy_above_hull_meV_per_atom": 0, "magnetic_order": "none"}, "notes_on_the_results": {"notes": ["The free electrons' plasma energy is 3.14 eV (4.3 along b, 2.5 perpendicular to the bc plane and 2.1 along c). The plasmon is given for light polarised in the direction in which the crystal conducts best. That polarisation's ε₁ first rises through zero at 1.41 eV, but with an ε₂ of 14 that is too damped to count as a plasmon. The lowest zero that is sharp, or has little loss, is the plasmon at 18.80 eV.", "For light polarised in the direction in which the crystal conducts best, the ε₂ of the transitions between bands is already over 1 at 0.3 eV, the lowest energy that is looked at, so no onset is given. A clear window, in which it stays under 1 just above the plasmon, is looked for only where the plasmon lies under 5 eV.", "At 633 nm, depending on the polarisation, the reflectance runs from 42 to 48%, a contrast of 6 points.", "The absorption of a small sphere of it in water has no strong, clear peak between 0.5 and 5 eV, but rises to 36 μm² per μm³ by 5 eV. The sphere's plasmon needs ε₁ near −3.5 and a small ε₂.", "From 5.22 eV to 6.75 eV, ε₁ is negative for one polarisation and positive for another, and that is the widest of several such stretches. But to count as hyperbolic it has to be larger in size than ε₂ in both, and no such range is 0.05 eV wide. Within that stretch it comes nearest at 6.31 eV, where ε is −1.6 + 10i along b and 1.5 + 9.7i at 10° from a."]}, "run_times": {"this_property": ["r²SCAN single point with independent-particle optics (8 atoms, 420 k-points, 210-point k-mesh for the optics, 159 bands, k·p interpolation between the k-points): 3.0 min on 4 vCPUs (AMD EPYC)."]}}